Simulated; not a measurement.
{"formula": "HfNCl", "space_group": "R-3m", "property": "infrared spectrum", "method": {"name": "r²SCAN+rVV10, from the harmonic vibrations at Γ and the Born charges, with the response to a field in r²SCAN", "program": "dft", "known_error": "In our tests of r²SCAN on 200 measured infrared and Raman lines of 41 crystals, half of the frequencies were within 1.6% and nine in ten within 7%, soft ones worst, but no intensity was compared with a measurement."}, "notes": ["By symmetry, the optical modes are 3A1g + 3Eg, seen in Raman spectra alone; and 2A2u + 2Eu, seen in infrared spectra alone.", "Only a few kinds of bond are examined in naming a mode's motion, so it may also stretch others.", "The lines are at their harmonic, transverse frequencies. Stability away from Γ wasn't calculated. Intensities are areas, averaged over directions and for a mole of the formula as it's written. A relative one has the largest as 100, and is null where symmetry forbids the line. Brackets give the direction of the field that is absorbed. Only the main shares of the kinetic energy are given.", "The values leave out spin–orbit coupling.", "The remaining notes are on the crystal's structure and ground state.", "The gap in r²SCAN+rVV10 is typically 20 to 30% too narrow, by our tests."], "values": {"infrared_active_lines": 4, "strongest_line_cm-1": 549, "its_intensity_km_per_mol": 2034, "total_intensity_km_per_mol": 2486, "highest_polar_longitudinal_frequency_cm-1": 706, "lines": [{"frequency_cm-1": 109, "symmetry": "Eg", "relative_intensity": null, "raman_active": true, "kinetic_energy": "Hf 72%, Cl 26%"}, {"frequency_cm-1": 150, "symmetry": "Eu (⊥ c)", "relative_intensity": 9, "raman_active": false, "kinetic_energy": "Cl 84%, Hf 16%"}, {"frequency_cm-1": 155, "symmetry": "Eg", "relative_intensity": null, "raman_active": true, "kinetic_energy": "Cl 74%, Hf 26%"}, {"frequency_cm-1": 162, "symmetry": "A1g", "relative_intensity": null, "raman_active": true, "kinetic_energy": "Hf 72%, Cl 28%"}, {"frequency_cm-1": 251, "symmetry": "A2u (∥ c)", "relative_intensity": 2, "raman_active": false, "kinetic_energy": "Cl 84%, Hf 16%"}, {"frequency_cm-1": 289, "symmetry": "A1g", "relative_intensity": null, "raman_active": true, "kinetic_energy": "Cl 72%, Hf 28%"}, {"frequency_cm-1": 549, "symmetry": "Eu (⊥ c)", "relative_intensity": 100, "raman_active": false, "kinetic_energy": "N 94%", "motion": "stretches Hf–N"}, {"frequency_cm-1": 615, "symmetry": "A1g", "relative_intensity": null, "raman_active": true, "kinetic_energy": "N 100%", "motion": "stretches Hf–N"}, {"frequency_cm-1": 620, "symmetry": "A2u (∥ c)", "relative_intensity": 10, "raman_active": false, "kinetic_energy": "N 94%", "motion": "stretches Hf–N"}, {"frequency_cm-1": 635, "symmetry": "Eg", "relative_intensity": null, "raman_active": true, "kinetic_energy": "N 98%", "motion": "stretches Hf–N"}]}, "structure": {"cell": {"a": 3.565, "c": 27.67}, "sites": [["Hf", "6c", 0, 0, 0.1196], ["N", "6c", 0, 0, 0.1976], ["Cl", "6c", 0, 0, 0.3878]], "relaxed_in": "r²SCAN+rVV10", "starting_structure": "a calculated one from the Materials Project"}, "ground_state": {"method": "r²SCAN+rVV10", "program": "dft", "energy_above_hull_meV_per_atom": 0, "magnetic_order": "none"}, "notes_on_the_results": {"notes": ["The Born charges, as means over directions and each element's atoms, are 4.18 for Hf, −3.00 for N and −1.18 for Cl. A line's dipole needn't follow from the mean Born charges, since their principal values run from 2.66 to 4.95 for Hf and from −3.66 to −1.67 for N."]}, "run_times": {"this_property": ["r²SCAN+rVV10 finite-difference Γ-point phonons with their ground state (6 atoms, 169 k-points): 19 s on 16 vCPUs (Intel Xeon).", "r²SCAN DFPT permittivity and Born charges with their ground state (6 atoms, 169 k-points, further k-points of its own for the field's response): 24 s on 4 vCPUs (AMD EPYC).", "Together these used 6.7 vCPU-minutes."]}}